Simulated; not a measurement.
{"formula": "La2RuAu", "space_group": "P4/mmm", "property": "Mössbauer parameters", "of": {"nucleus": "99Ru"}, "method": {"name": "r²SCAN", "program": "dft", "known_error": "In our tests its isomer shifts missed 11 measured ones by 0.06 mm/s on average, of a range of 1.9."}, "notes": ["The parameters are for atoms at rest. Velocities are for the γ ray of 89.4 keV. The coupling is eQVzz, for the excited level's tabulated quadrupole moment Q of +231 mb (Stone, IAEA, INDC(NDS)-0833, 2021).", "The isomer shift is against Ru metal, from the density at the nucleus by a straight line that is fitted to the measured shifts of 11 sites. Four of those are complex ions, which we calculated in salts of our own choice. We haven't compared this nucleus's calculated couplings with measured ones.", "Spin–orbit coupling is left out, which can move the gradients at and beside Au. In our tests it moved some heavy elements' by next to nothing, and Bi's in Bi₂Se₃ by over half."], "caution": "The crystal's structure or ground state is in some doubt; see the notes after the results.", "structure": {"cell": {"a": 3.565, "c": 7.723}, "sites": [["La", "2g", 0, 0, 0.2291], ["Ru", "1c", 0.5, 0.5, 0], ["Au", "1d", 0.5, 0.5, 0.5]], "relaxed_in": "r²SCAN", "starting_structure": "a calculated one from the Alexandria database"}, "values": {"sites": {"Ru": {"isomer_shift_mm_per_s": -0.01, "quadrupole_coupling_mm_per_s": 0.06, "Vzz_1e21_V_per_m2": 0.72, "asymmetry": 0, "Vzz_axis": "along c"}}}, "ground_state": {"method": "r²SCAN", "program": "dft", "energy_above_hull_meV_per_atom": 64, "magnetic_order": "none"}, "notes_on_the_results": {"notes": ["By Löwdin's projections, Ru's d orbitals hold 7.46 electrons, and dxy + dx²−y² − (dxz + dyz)/2 − dz² is −0.14, with z along the axis of Vzz. These counts move charge from anions to cations, so they compare only between sites with like neighbours, and to about 0.03 electron. A positive imbalance makes Vzz more positive, but uneven p orbitals, which aren't counted, often outweigh it.", "The remaining notes are on the crystal's structure and ground state.", "Another structure of this formula, one from OQMD in space group Amm2, lies 60 meV per atom below the crystal."]}, "run_times": {"this_property": ["r²SCAN single point with electric field gradients (4 atoms, 9,680 k-points): 24 s on 16 vCPUs (Intel Xeon).", "r²SCAN single point with electric field gradients (4 atoms, 4,046 k-points): 46 s on 4 vCPUs (Intel Xeon).", "r²SCAN single point (4 atoms, 2,028 k-points): 34 s on 4 vCPUs (Intel Xeon).", "Together these used 12 vCPU-minutes."]}}